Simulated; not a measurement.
{"formula": "TiPdPt14", "space_group": "P4/mmm", "property": "plasma frequency and Fermi velocity", "method": {"name": "r²SCAN", "program": "The DFT code and BoltzTraP2 26.3.1", "known_error": "In our tests on 28 metals, its plasma frequencies missed the measured ones by 13% in the median and were mostly too high, most of all in the magnets Fe and FeSn, at 1.7 and 2.6 times the measured."}, "notes": ["BoltzTraP2 interpolated the bands from 3672 irreducible k-points. The sums over the Fermi surface are at 300 K, without spin–orbit coupling. The plasma frequency is Drude's, unscreened. All electrons are taken to have one mean free path λ, which isn't calculated. Correlations that make electrons heavier are left out."], "structure": {"cell": {"a": 5.561, "c": 7.866}, "sites": [["Ti", "1a", 0, 0, 0], ["Pd", "1c", 0.5, 0.5, 0], ["Pt", "1b", 0, 0, 0.5], ["Pt", "1d", 0.5, 0.5, 0.5], ["Pt", "2e", 0, 0.5, 0.5], ["Pt", "2f", 0, 0.5, 0], ["Pt", "8r", 0.2472, 0.2472, 0.2444]], "relaxed_in": "r²SCAN", "starting_structure": "a calculated one from the Alexandria database"}, "values": {"plasma_frequency_eV": 4.96, "rms_fermi_velocity_1e5_m_per_s": 3.2, "resistivity_times_mean_free_path_1e-16_ohm_m2": 7.22, "lowest_plasma_frequency_eV": 4.73, "highest_plasma_frequency_eV": 5.06, "resistivity_times_mean_free_path_along_best_axis_1e-16_ohm_m2": 7.03, "resistivity_times_mean_free_path_along_worst_axis_1e-16_ohm_m2": 7.64}, "ground_state": {"method": "r²SCAN", "program": "dft", "energy_above_hull_meV_per_atom": 27, "magnetic_order": "none"}, "notes_on_the_results": {"notes": ["The plasma frequency is 5.06 eV in the ab plane and 4.73 along c, with a root mean square of 4.96. On their own k-mesh, these sums have 1.39 states per eV and atom at the Fermi level.", "The resistivity times λ is 7.03 × 10⁻¹⁶ Ω m² in the ab plane and 7.64 along c, with a harmonic mean of 7.22."]}, "run_times": {"this_property": ["r²SCAN single point with band energies, 19 runs (16 atoms, 245 k-points): from 17 s (bands at 40 k-points) to 63 s (bands at 524 k-points) on 16 vCPUs, summing to 11 min.", "BoltzTraP2, band interpolation and Boltzmann transport, 5 runs (16 atoms, 19 bands): from 3 s (40 irreducible k-points) to 16 s (1,404 irreducible k-points) on 4 vCPUs (AMD EPYC), summing to 35 s.", "BoltzTraP2, band interpolation and Boltzmann transport (16 atoms, 19 bands, 3,672 irreducible k-points): 64 s on 32 vCPUs (AMD EPYC).", "Together these used 3.6 vCPU-hours."]}}